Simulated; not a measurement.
{"formula": "La2Rh2Sn", "space_group": "P4/mbm", "property": "electric field gradients and quadrupole couplings", "method": {"name": "r²SCAN", "program": "dft", "known_error": "In our tests on 74 crystals, 83 quadrupole couplings of various elements lay typically 10% from the measured ones, and within 25% four times in five, though small ones can be far off."}, "notes": ["The gradients are for atoms at rest. Vzz is the tensor's principal value of largest size. A coupling is the size of eQVzz/h, for the isotope's tabulated quadrupole moment Q (Stone, IAEA, INDC(NDS)-0833, 2021).", "Spin–orbit coupling is left out, which can move the gradients at and beside Sn. In our tests it moved some heavy elements' by next to nothing, and Bi's in Bi₂Se₃ by over half."], "caution": "Some of these results are doubtful; see the notes after them.", "structure": {"cell": {"a": 7.63, "c": 3.996}, "sites": [["La", "4g", 0.1731, 0.6731, 0], ["Rh", "4h", 0.3633, 0.8633, 0.5], ["Sn", "2b", 0, 0, 0.5]], "relaxed_in": "r²SCAN", "starting_structure": "a calculated one from the Alexandria database"}, "values": {"sites": {"La": {"Vzz_1e21_V_per_m2": -7.61, "asymmetry": 0.92, "Vzz_axis": "along c", "isotope": "139La", "quadrupole_coupling_size_MHz": 37.9, "highest_NQR_line_MHz": 7.39}, "Rh": {"Vzz_1e21_V_per_m2": 11.7, "asymmetry": 0.54}, "Sn": {"Vzz_1e21_V_per_m2": 5.8, "asymmetry": 0.0}}}, "ground_state": {"method": "r²SCAN", "program": "dft", "energy_above_hull_meV_per_atom": 47, "magnetic_order": "none"}, "notes_on_the_results": {"notes": ["At Rh and Sn, a coarser mesh of k-points may change the gradient by up to a quarter, or by 0.04 × 10²¹ V/m² where it is small.", "Where the asymmetry is near 1, Vzz's sign and axis say little.", "The remaining notes are on the crystal's structure and ground state.", "Another structure of this formula, one from Alexandria in space group C2/c, lies 41 meV per atom below the crystal."]}, "run_times": {"this_property": ["r²SCAN single point with electric field gradients (10 atoms, 1,664 k-points): 24 s on 16 vCPUs (Intel Xeon).", "r²SCAN single point with electric field gradients (10 atoms, 784 k-points): 46 s on 4 vCPUs (Intel Xeon).", "Together these used 9.5 vCPU-minutes."]}}